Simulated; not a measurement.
{"formula": "RbLaO2", "space_group": "R-3m", "property": "phonon spectrum", "method": {"name": "harmonic phonons by finite displacements in r²SCAN", "program": "The DFT code for the forces and phonopy 4.13 for the interpolation, with our own scripts for the force constants and sums", "known_error": "In our tests of r²SCAN on insulators without moments, the highest optical frequency at Γ, without any longitudinal shift, was typically 1.3% from the measured one (91 crystals) and the entropy at 298 K 1.2% (62), with nine in ten within about 6 and 4%, but one soft polar mode was 30% too low."}, "notes": ["The force constants are from frozen waves at 8 distinct wavevectors, on a superlattice that is at least 14 Å across.", "The LO–TO splitting is from Born charges and ε∞ found by perturbation theory with r²SCAN.", "The optical frequencies at Γ are without the shift of the longitudinal modes.", "The sums over the modes are given whether or not the crystal survives to each temperature, and leave out anharmonicity and thermal expansion.", "An instability between the calculated wavevectors could be missed, as could a weak one to a uniform strain.", "The Debye temperature is that of a Debye spectrum with the same mean frequency, and can lie far from the usual one, which rests on the sound waves.", "The dispersion's lines are in the reciprocal axes of the conventional cell, and run from Γ up to the wave that doubles the primitive cell. A point with * is interpolated, which is least sure for the lowest branches, and can make a real mode imaginary. At ζ = 0 the longitudinal modes have their shift for that direction.", "Wavevectors q are in the reciprocal axes of the conventional cell.", "The remaining notes are on the crystal's structure and ground state.", "The gap in r²SCAN is typically 20 to 30% too narrow, by our tests."], "values": {"has_imaginary_modes": false, "highest_frequency_cm-1": 476, "optical_frequencies_at_gamma_cm-1": [63, 63, 130, 193, 193, 277, 277, 285, 418], "highest_longitudinal_frequency_at_gamma_cm-1": 474, "frequencies_at_zone_boundary_cm-1": {"q = (0, 0, 3/2)": [41, 41, 52, 52, 90, 122, 199, 199, 273, 273, 421, 437], "q = (0, 1/2, 1)": [63, 67, 92, 110, 122, 184, 220, 256, 264, 279, 286, 458], "q = (1/2, 0, 1/2)": [65, 95, 99, 105, 109, 192, 225, 261, 270, 284, 294, 446]}, "dispersion_cm-1": {"(ζ, 0, 0)": {"ζ = 0": [0, 0, 0, 63, 63, 130, 193, 277, 277, 285, 418, 474], "ζ = 3/8*": [62, 72, 99, 103, 117, 181, 217, 251, 265, 296, 304, 459], "ζ = 3/4": [58, 61, 84, 92, 111, 148, 209, 236, 268, 282, 369, 448], "ζ = 9/8*": [47, 55, 63, 74, 87, 123, 203, 253, 269, 270, 409, 438], "ζ = 3/2": [63, 67, 92, 110, 122, 184, 220, 256, 264, 279, 286, 458]}, "(ζ, ζ, 0)": {"ζ = 0": [0, 0, 0, 63, 63, 130, 193, 277, 277, 285, 418, 474], "ζ = 1/6*": [55, 63, 87, 101, 123, 156, 225, 236, 267, 297, 338, 464], "ζ = 1/4": [68, 84, 96, 110, 139, 186, 225, 247, 276, 288, 296, 446], "ζ = 1/3*": [74, 90, 91, 107, 174, 175, 228, 258, 265, 284, 299, 438], "ζ = 1/2": [63, 67, 92, 110, 122, 184, 220, 256, 264, 279, 286, 458]}, "(0, 0, ζ)": {"ζ = 0": [0, 0, 0, 63, 63, 156, 193, 193, 277, 277, 418, 439], "ζ = 3/8*": [14, 14, 29, 62, 62, 152, 194, 194, 276, 276, 419, 438], "ζ = 3/4*": [26, 26, 56, 59, 59, 143, 196, 196, 275, 275, 420, 438], "ζ = 9/8*": [36, 36, 55, 55, 78, 131, 198, 198, 274, 274, 421, 437], "ζ = 3/2": [41, 41, 52, 52, 90, 122, 199, 199, 273, 273, 421, 437]}}, "density_of_states": {"bin_width_cm-1": 25, "percent_of_modes": [0, 2, 14, 13, 11, 3, 2, 5, 4, 10, 11, 10, 2, 1, 1, 1, 1, 4, 4, 0]}, "mean_frequency_cm-1": 201, "mean_frequency_by_element_cm-1": {"Rb": 85, "La": 134, "O": 292}, "debye_temperature_of_the_mean_frequency_K": 385, "widest_gap_cm-1": 0, "zero_point_energy_meV_per_atom": 37.3, "vibrational_free_energy_meV_per_atom": {"50 K": 37, "100 K": 33, "200 K": 15, "298 K": -13, "600 K": -141, "1000 K": -370}, "vibrational_entropy_J_per_K_mol_atoms": {"50 K": 3.9, "100 K": 11.1, "200 K": 23.1, "298 K": 31.8, "600 K": 48.3, "1000 K": 60.9}, "isochoric_heat_capacity_J_per_K_mol_atoms": {"50 K": 7.1, "100 K": 14.0, "200 K": 20.4, "298 K": 22.6, "600 K": 24.3, "1000 K": 24.7}, "isochoric_specific_heat_at_298_K_J_per_g_K": 0.353, "mean_on_site_force_constant_N_per_m": {"Rb": 40, "La": 186, "O": 87}, "rms_displacement_along_one_axis_at_298_K_Å": {"Rb": 0.124, "La": 0.079, "O": 0.097}, "rms_displacement_along_one_axis_at_0_K_Å": {"Rb": 0.051, "La": 0.034, "O": 0.064}, "rms_displacement_by_axis_at_298_K_Å": {"Rb": {"c": 0.111, "perpendicular to c": 0.131}, "La": {"c": 0.095, "perpendicular to c": 0.069}, "O": {"c": 0.101, "perpendicular to c": 0.096}}}, "structure": {"cell": {"a": 3.738, "c": 19.607}, "sites": [["Rb", "3a", 0, 0, 0], ["La", "3b", 0, 0, 0.5], ["O", "6c", 0, 0, 0.2275]], "relaxed_in": "r²SCAN", "starting_structure": "a measured one from the Crystallography Open Database"}, "ground_state": {"method": "r²SCAN", "program": "dft", "energy_above_hull_meV_per_atom": 0, "magnetic_order": "none"}, "notes_on_the_results": {"notes": ["The zone's boundary is listed only where a wave doubles the cell. The softest mode there has 87% of its kinetic energy on La and 13% on O, and moves the atoms mostly perpendicular to c. La moves furthest.", "The spectrum has no gap wider than 6 cm⁻¹."]}, "run_times": {"this_property": ["r²SCAN single point, 19 runs: from 8 s (4 atoms, 256 k-points) to 32 s (8 atoms, 128 k-points) on 4 vCPUs (AMD EPYC), summing to 5.9 min.", "r²SCAN single point, 15 runs (16 atoms, 64 k-points): 11 to 18 s each on 16 vCPUs (AMD EPYC), summing to 3.7 min.", "r²SCAN DFPT permittivity and Born charges with their ground state (4 atoms, 108 k-points, further k-points of its own for the field's response): 9 s on 4 vCPUs (AMD EPYC).", "phonopy, phonon spectrum and thermal properties from given force constants (4 atoms): 3 s on 4 vCPUs (AMD EPYC).", "phonopy, phonon density of states from given force constants (4 atoms): 2 s on 4 vCPUs (AMD EPYC).", "phonopy, phonon dispersion from given force constants (4 atoms): 2 s on 4 vCPUs (AMD EPYC).", "Together these used 84 vCPU-minutes."]}}